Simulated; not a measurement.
{"formula": "Ba2Ag4GaSn3", "space_group": "P-4m2", "property": "plasma frequency and Fermi velocity", "method": {"name": "r²SCAN", "program": "The DFT code and BoltzTraP2 26.3.1", "known_error": "In our tests on 28 metals, its plasma frequencies missed the measured ones by 13% in the median and were mostly too high, most of all in the magnets Fe and FeSn, at 1.7 and 2.6 times the measured."}, "notes": ["BoltzTraP2 interpolated the bands from 495 irreducible k-points. The sums over the Fermi surface are at 300 K, without spin–orbit coupling. The plasma frequency is Drude's, unscreened. All electrons are taken to have one mean free path λ, which isn't calculated. Correlations that make electrons heavier are left out."], "values": {"plasma_frequency_eV": 4.65, "rms_fermi_velocity_1e5_m_per_s": 6.78, "resistivity_times_mean_free_path_1e-16_ohm_m2": 15.9, "lowest_plasma_frequency_eV": 3.88, "highest_plasma_frequency_eV": 5.0, "resistivity_times_mean_free_path_along_best_axis_1e-16_ohm_m2": 13.7, "resistivity_times_mean_free_path_along_worst_axis_1e-16_ohm_m2": 23.7}, "structure": {"cell": {"a": 4.78, "c": 11.408}, "sites": [["Ba", "2g", 0, 0.5, 0.2489], ["Ag", "1a", 0, 0, 0], ["Ag", "1b", 0.5, 0.5, 0], ["Ag", "2g", 0, 0.5, 0.6258], ["Ga", "1c", 0.5, 0.5, 0.5], ["Sn", "1d", 0, 0, 0.5], ["Sn", "2g", 0, 0.5, 0.8706]], "relaxed_in": "r²SCAN", "starting_structure": "a calculated one from the Alexandria database"}, "ground_state": {"method": "r²SCAN", "program": "dft", "energy_above_hull_meV_per_atom": 46, "magnetic_order": "none"}, "notes_on_the_results": {"notes": ["The plasma frequency is 5.00 eV in the ab plane and 3.88 along c, with a root mean square of 4.65. On their own k-mesh, these sums have 0.47 states per eV and atom at the Fermi level.", "The resistivity times λ is 13.7 × 10⁻¹⁶ Ω m² in the ab plane and 23.7 along c, with a harmonic mean of 15.9."]}, "run_times": {"this_property": ["r²SCAN single point with band energies (10 atoms, 192 k-points, bands at 40 k-points): 30 s on 4 vCPUs (AMD EPYC).", "r²SCAN single point with band energies, 6 runs (10 atoms, 192 k-points): from 18 s (bands at 90 k-points) to 41 s (bands at 320 k-points) on 16 vCPUs (AMD EPYC), summing to 3.4 min.", "BoltzTraP2, band interpolation and Boltzmann transport, 4 runs (10 atoms, 6 bands): from 5 s (40 irreducible k-points) to 8 s (495 irreducible k-points) on 4 vCPUs (AMD EPYC), summing to 25 s.", "Together these used 57 vCPU-minutes."]}}